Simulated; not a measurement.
{"formula": "Ba2MgWO6", "space_group": "Fm-3m", "property": "the band gap in LAK, TASK, mTASK or HLE17, semilocal stand-ins for a hybrid", "method": {"name": "a meta-GGA made for gaps, starting from the crystal as relaxed in r²SCAN", "program": "VASP 6.6.1", "settings": {"functional": "LAK"}, "run_in": "LAK", "in_general": "Each meta-GGA is self-consistent on the ground state's structure and magnetic order, without spin–orbit coupling. In our tests against measured gaps, mean errors for s–p semiconductors and wide-gap insulators were: TASK +0.1 and −0.5 eV, mTASK +0.4 and +0.5, LAK −0.2 and −2.4, HLE17 −0.3 and −1.7, and r²SCAN −0.6 and −2.5. All were low for oxides with empty d shells, and TASK averaged −0.7 in oxides and fluorides. VASP gives the levels, and our own scripts find the band edges. Any check in GPAW calls Libxc through a wrapper of our own for LAK and HLE17, and makes some of its PAW files afresh."}, "structure": {"cell": {"a": 8.113}, "sites": [["Ba", "8c", 0.25, 0.25, 0.25], ["Mg", "4a", 0, 0, 0], ["W", "4b", 0.5, 0.5, 0.5], ["O", "24e", 0.262, 0, 0]], "relaxed_in": "r²SCAN", "starting_structure": "a measured one from the Crystallography Open Database"}, "values": {"band_gap_in_LAK_in_eV": 3.52, "excess_of_the_least_direct_gap_over_the_band_gap_in_LAK_in_eV": 0.05}, "notes_on_the_results": {"notes": ["Band gap in LAK, by VASP, on the structure that r²SCAN gave: 3.52 eV, indirect, from Γ to X. The least direct gap is 3.57 eV, at X.", "Band gap in r²SCAN itself, by our DFT code in the ground state: 3.33 eV, indirect, from Γ to X."]}, "run_times": {"this_calculation": ["VASP, LAK ground state and band-edge search (10 atoms, 4×4×4 k-mesh): 2.2 min on 16 vCPUs (AMD EPYC)."]}}